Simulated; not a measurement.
{"film": "amorphous In–Ga oxide (In:Ga = 1:1)", "defect": "an oxygen vacancy", "method": "Plane-wave PAW DFT in VASP 6.6.1, with the potentials In_d, Ga_d_GW, Zn, O and H, at 450 eV, in a periodic amorphous cell of about 72 metal atoms, made self-consistent at the one k-point (¼, ¼, ¼). Each run begins with a rough one in PBEsol, which in a charged cell gives a BRMIX warning, as it starts from neutral atoms. Every run is a single point at a structure that r²SCAN relaxed in our DFT code, in a cell that a learned potential had quenched. A defect's structure is a minimum from a search about one site. It needn't be the lowest there, nor its charge the stable one. The cell has one defect for about 100 O, and a uniform background cancels any charge. Its O are matched to the perfect film's by the least movement, which also names any vacant site, and a distance from the defect is from the nearest of that site and its H. r²SCAN and LAK are meta-GGAs, and HSE06 is a screened hybrid. A shift is a core electron's binding energy, as XPS sees it, less its element's mean in the perfect cell. An initial-state shift has no hole, and is that of the depth of r²SCAN's 1s level, for the metals too. A shift with the hole comes from the cost in total energy of taking an electron from one atom's O 1s, In 3d, Ga 2p or Zn 2p shell and out of the cell, while the valence electrons relax, without spin, and the atoms and the other core electrons are held. That cost less the 1s level's depth is set against its mean over eight O, or two atoms of that metal, drawn at random from the perfect cell, and the difference is added to the initial-state shift. A defect's cell is aligned with the perfect one on the levels of the half of the atoms that lie furthest from the defect. The atoms described are any hydroxyl's O, the nearest metal to any H on metal and, where electrons are trapped, the nearby metal or pair of metals whose spheres gain most s electrons in r²SCAN. Beside an H, those must also match the metals that hold the electrons in our DFT code. If that leaves no O or no metal, the most changed one is added, which is that within 4 Å whose 1s level the defect moves most, up or down. In, Ga and Zn count as bonded to O within 2.65, 2.35 and 2.5 Å, and to H within 2.45, 2.2 and 2.25, and H to O within 1.3.", "film's_making": "The film is modelled by 8 cubic, periodic and stoichiometric cells of 180 atoms, with no surface and no hydrogen of their own. A learned potential cooled each from a melt, at 10 K/ps from 1,900 to 700 K, at no pressure. r²SCAN relaxed the cells to zero pressure, though a cube keeps a shear stress of about 1 GPa, and aged them: it put a vacancy (neutral, and +2) or a proton at each O, or a hydride beside each metal atom, relaxed, undid that and relaxed again, and kept any form that was over 0.04 eV lower with no O–O or metal–metal bond. A wider search can still find lower ones. A sputtered or ALD film isn't made so, and its structure may differ.", "known_errors": "An initial-state shift can have the wrong sign beside a defect: in our first 450 or so defects, r²SCAN's hole added 0.4 to 1.0 eV at a hydroxyl, and took 0.3 to 1.0 eV from a metal with trapped electrons, 0.2 ± 0.1 from a hydride's metal and 0.1 ± 0.2 from an O beside a vacancy. Beside a charged defect that was alone, with no free carriers, the shifts would be roughly 0.2 eV higher for each positive charge and lower for each negative one, which can be 100% of them, and that isn't added. The few drawn atoms leave the zero of the shifts with a hole unsure by about 0.04 eV, or 8% of a shift of 0.5 eV. In five defects' cells, a cutoff of 600 eV or four k-points moved r²SCAN's shifts by at most 0.01 eV, or 2% of their mean size. Between gases, such shifts were within about 5% of those of PySCF with all electrons, though each metal had only two or three gases. No larger cell was tried, and no second code has repeated a film.", "lab_check": "Against hydroxyls' measured O 1s shifts in eight crystalline hydroxides and oxyhydroxides, r²SCAN's were 14% (0.16 eV) off on average, mostly too small, which passes our bar of 25%. LAK's and HSE06's were 12% off. In amorphous InGaZnO₄, ZnGa₂O₄ and ZnAl₂O₄, seven separations of O 1s from a metal's line, less the same in that metal's own oxide, were 92% (0.23 eV) off in r²SCAN, which misses that bar, though the sources themselves scatter by 0.1 to 0.3 eV. The shifts of metal–metal bonds in GaSe and InSe had the right sign and were 33% too small, but are too few for a test. No shift at a vacancy or a hydride was checked.", "series": "XPS shifts: oxygen vacancies in amorphous In–Ga oxide (In:Ga = 1:1)", "cell": {"name": "cell 2, site 170", "atoms_with_no_defect": "In36 Ga36 O108", "side_Å": 13.21, "film's_density_g/cm³": 6.02}, "charge": "+2", "metals_about_the_vacant_site_in_the_perfect_film": "In2Ga", "atoms_within_4_Å_of_the_defect_or_described_below,_by_their_numbers_in_this_cell,_xyz_in_Å": "the vacant site: 0.00 0.00 0.00; O 89: 0.52 1.43 -1.48; In 11: 2.08 0.28 -0.72; In 30: -2.02 1.24 0.28; O 107: 1.24 -0.53 2.29; O 149: -1.96 -0.14 1.94; Ga 70: -0.53 -1.19 2.46; O 146: -0.98 -2.49 0.97; O 134: -2.76 -0.52 -0.52; O 140: -0.75 2.76 0.66; Ga 66: -0.61 0.88 -2.88; O 116: 2.70 -1.50 0.14; O 78: -0.73 -0.93 -2.99; Ga 45: 0.85 -1.85 -2.67; O 117: -2.15 1.63 -2.06; Ga 36: -2.76 -1.87 0.75; O 106: 2.29 -0.77 -2.54; O 81: 0.66 -3.18 -1.46; In 5: -0.02 3.52 -1.18; Ga 40: 2.52 -1.92 1.95; O 173: 3.40 1.60 0.07; Ga 58: 1.16 0.77 3.69", "about_this_form": ["The film doesn't go back once this defect is undone, so its changes include a lasting rearrangement."], "atoms": [{"line": "O 1s of atom 89", "is": "the most changed O within 4 Å", "neighbours_(and_how_many_O_each_metal_has)": "Ga at 1.89 Å (4 O), In at 2.08 Å (4 O), In at 2.18 Å (5 O)", "from_the_defect_Å": 2.12, "in_the_perfect_film": "Ga at 1.86 Å (4 O), In at 2.11 Å (5 O), In at 2.17 Å (5 O)", "moved_from_there_Å": 0.7, "initial-state_shift_in_r²SCAN_eV": 0.61, "of_which_the_change_from_the_perfect_film_eV": 0.78, "shift_with_the_hole_eV": {"r²SCAN": 0.49, "LAK": 0.52, "HSE06": 0.52}}, {"line": "In 3d of atom 11", "is": "the most changed metal within 4 Å", "neighbours": "O at 2.04, 2.07, 2.08 and 2.10 Å; nearest metal Ga at 3.14 Å", "from_the_defect_Å": 2.22, "in_the_perfect_film": "O at 2.05, 2.06, 2.13, 2.17 and 2.20 Å; nearest metal Ga at 3.07 Å", "moved_from_there_Å": 0.22, "initial-state_shift_in_r²SCAN_eV": 0.71, "of_which_the_change_from_the_perfect_film_eV": 0.85, "shift_with_the_hole_eV": {"r²SCAN": 0.64, "LAK": 0.63, "HSE06": 0.71}}], "other_atoms_within_4_Å": {"columns": "the atom (and its neighbours), its distance from the defect in Å, its initial-state shift in r²SCAN, and the change in that from the perfect film, in eV", "rows": ["In 30 (5 O, was 6 O) 2.39 0.57 0.62", "O 107 (Ga3) 2.66 0.78 -0.07", "O 149 (In2Ga2) 2.76 0.14 0.32", "Ga 70 (5 O, was 4 O) 2.78 0.05 0.02", "O 146 (In2Ga2) 2.85 0.11 -0.43", "O 134 (In2Ga) 2.85 -0.09 0.20", "O 140 (In2Ga) 2.94 0.15 0.39", "Ga 66 (4 O) 3.07 -0.08 0.19", "O 116 (In2Ga) 3.09 0.10 0.40", "O 78 (InGa2) 3.22 0.25 0.18", "Ga 45 (4 O) 3.36 0.07 0.17", "O 117 (InGa2) 3.40 0.52 0.03", "Ga 36 (5 O) 3.42 0.25 -0.20", "O 106 (In2Ga) 3.51 0.20 0.19", "O 81 (In2Ga) 3.56 0.16 0.19", "In 5 (5 O) 3.71 0.48 0.39", "Ga 40 (4 O) 3.72 0.09 0.13", "O 173 (In2Ga) 3.76 0.36 0.10", "Ga 58 (4 O) 3.95 0.20 0.12"]}, "initial-state_shifts_in_r²SCAN_of_the_cell's_107_O": {"mean_change_from_the_perfect_film_of_the_12_within_4_Å_eV": 0.19, "greatest_eV": {"here": 1.07, "at_the_same_sites_in_the_perfect_film": 1.05}, "number_over_+0.8_eV": {"here": 2, "at_the_same_sites_in_the_perfect_film": 2}}, "rough_addition_to_the_shifts_beside_the_defect_if_it_were_alone,_with_no_background_or_free_carriers,_as_a_point_charge_in_the_film's_calculated_static_permittivity_eV": 0.39, "mean_seconds_for_one_hole_on_16_vCPUs,_with_the_last_two_starting_from_r²SCAN's_orbitals": {"the start in PBEsol": 304, "r²SCAN": 482, "LAK": 632, "HSE06": 3409}, "run_times": ["r²SCAN ground state, with core levels and field gradients, in VASP, 2 runs (179 to 180 atoms): 407 to 757 s each on 16 vCPUs (AMD EPYC, Intel Xeon).", "single points with a core hole in r²SCAN, then LAK, then HSE06, in VASP, 2 runs (179 atoms): 4,062 to 5,597 s each on 16 vCPUs (AMD EPYC, Intel Xeon).", "LAK ground state, with core levels and field gradients, in VASP (179 atoms): 726 s on 16 vCPUs (Intel Xeon).", "HSE06 ground state, with core levels and field gradients, in VASP (179 atoms): 2,892 s on 16 vCPUs (Intel Xeon)."]}